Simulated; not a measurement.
{"formula": "Ba2ZnBi2", "space_group": "Ibam", "property": "point defect", "of": {"defect": "C on Bi's site"}, "method": {"name": "r²SCAN+rVV10 supercell at one k-point, searched from several starting structures in PBEsol, corrected for its size, and set against HSE06's band edges", "program": "VASP 6.6.1, with our DFT code for the band edges and the permittivity, and pydefect 0.10.1 for the correction", "known_error": "Twenty-four acceptors' levels were 0.26 eV from measured ones on average, and mostly too deep; formation energies were 0.5 eV off for Schottky and Frenkel pairs, nearly all in halides, and a like calculation of neutral oxygen vacancies was 0.8 eV off."}, "notes": ["Charges from +1 to −1 were calculated, in a supercell of 50 atoms whose images lie 13.4 Å apart. There, at one mean-value k-point, away from Γ, VASP relaxed eleven defect structures with PBEsol, and then, with r²SCAN+rVV10, the best at each charge that the defect held. A relaxation stops, often at its first step in the second functional, once it is predicted to gain under 4 meV more in the first or 8 meV in the second, and that gain is counted. One that runs out of steps may have up to 50 meV left. The size correction (after Kumagai and Oba) uses a static permittivity of 17 to 26 by axis.", "The remaining notes are on the crystal's structure and ground state.", "Without spin–orbit coupling, the gap in r²SCAN+rVV10 of a compound of Pb, Bi or Po can be far wider than the real one, as it is in PbTe and Bi₂Te₃.", "With spin–orbit coupling a gap in r²SCAN+rVV10 is usually too narrow, so it needn't be nearer the real one than the gap without."], "caution": "Some of these results are doubtful; see the notes after them.", "structure": {"cell": {"a": 7.299, "b": 14.372, "c": 7.096}, "sites": [["Ba", "8j", 0.207, 0.3647, 0], ["Zn", "4a", 0, 0, 0.25], ["Bi", "8j", 0.2088, 0.1129, 0]], "relaxed_in": "r²SCAN+rVV10", "starting_structure": "a measured one from the Crystallography Open Database"}, "values": {"host_band_gap_eV": 0.55, "stable_charges": [1, -1], "further_charges_may_be_stable": true, "transition_levels": [{"charges": "+1/-1", "above_valence_band_eV": 0.06, "below_conduction_band_eV": 0.49}], "formation_energy_with_fermi_level_at_valence_band_top_eV": {"+1": 3.93, "-1": 4.04}, "formation_energy_with_fermi_level_in_mid_gap_eV": 3.77, "growth_for_these_energies": {"favours_the_defect": "most", "chemical_potentials_from_elements_at_0_K_eV": {"C": 0.0, "Bi": -0.75}, "in_equilibrium_with": ["elemental C", "solid BaZn₁₃ from the Materials Project", "solid Ba₅Bi₄ (structure by analogy)"]}}, "ground_state": {"method": "r²SCAN+rVV10", "program": "our DFT code", "energy_above_hull_meV_per_atom": 0, "magnetic_order": "none"}, "notes_on_the_results": {"notes": ["Aligned by the mean electrostatic potential, HSE06's valence-band top lies 0.12 eV below r²SCAN+rVV10's, and its conduction-band bottom 0.16 eV above r²SCAN+rVV10's, whose gap is 0.27 eV with the supercell's settings. Spin–orbit coupling is left out, and may narrow that gap by up to about 1 eV. Unless it is said below, a deep level stays put while those edges move, so its depth changes by that edge's shift.", "The level (+1/−1) takes more than one electron at once, but there the charge 0 lies 0.04 eV higher by a hydrogen-like estimate, so near that a negative U isn't shown.", "At a charge of −1, it has 2 Zn at 1.92 to 2.09 Å and 4 Ba at 2.96 to 3.54 Å, where Bi had 2 Zn at 2.85 Å and 6 Ba at 3.62 to 3.68 Å (of which 2 Ba are now 4.15 to 4.40 Å away), and lies 0.6 Å off the site, and one Zn atom has moved 1.6 Å towards the defect's site. At a charge of +1, it has 2 Zn at 1.91 Å and 2 Ba at 2.76 to 2.84 Å, where Bi had 2 Zn at 2.85 Å and 6 Ba at 3.62 to 3.68 Å (of which 4 Ba are now 4.74 to 5.60 Å away), and lies 2.2 Å off the site.", "The level (+1/−1) lies so near the valence-band top that the charge +1 may not be stable. At a charge of +1 it has moved so far that it is really an interstitial beside a vacancy. Only the nearest neighbours are listed, so longer bonds may be left out.", "The remaining notes are on the crystal's structure and ground state.", "Spin–orbit coupling takes the ground state's density of states at the Fermi level from 0.00 to 0.07 per eV per atom."]}, "run_times": {"this_property": ["Our DFT code, r²SCAN single point, 2 runs (10 atoms): 9 s (32 k-points) and 12 s (120 k-points) on 4 vCPUs (AMD EPYC).", "Our DFT code, r²SCAN single point with band energies (10 atoms, 72 k-points, bands at 80 k-points): 10 s on 16 vCPUs (AMD EPYC).", "Our DFT code, r²SCAN single point with band energies (10 atoms, 72 k-points, bands at 22 k-points): 17 s on 4 vCPUs (AMD EPYC).", "Our DFT code, HSE06 single point with band energies (10 atoms, 48 k-points, bands at 2 k-points): 96 s on 16 vCPUs (Intel Xeon).", "Our DFT code, r²SCAN single point with band energies (10 atoms, 48 k-points, bands at 4 k-points): 13 s on 4 vCPUs (Intel Xeon Platinum 8488C).", "Our DFT code, r²SCAN DFPT Γ-point phonons, permittivity and Born charges with their ground state (10 atoms, 120 k-points, 7×7×7 k-mesh for the density and further k-points of its own for the field's response): 11 s on one H100 GPU.", "pydefect, finite-size charge corrections, 10 runs: 2 to 3 s each on 4 vCPUs (Intel Xeon), summing to 24 s.", "Its runs, timed or not, include those on the perfect crystal, and any on an element, but not those behind its hull of competing phases."]}}